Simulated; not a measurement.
{"formula": "LaAgSb2", "space_group": "P4/nmm", "property": "Raman spectrum", "method": {"name": "harmonic modes at Γ, from force constants by displacements in r²SCAN+rVV10", "program": "The DFT code, with our own scripts for the modes and their symmetries", "known_error": "In our tests on 8 metals, half of 23 measured Raman lines were met within 2.1%, but three were 13 to 15% off."}, "notes": ["Only a few kinds of bond are examined in naming a mode's motion, so it may also stretch others.", "The lines' areas aren't calculated.", "The k-points can move a metal's low modes far: in our tests a denser mesh raised one by half in one metal, and made a large imaginary one real in another.", "The values leave out spin–orbit coupling."], "caution": "Some of these results are doubtful; see the notes after them.", "structure": {"origin_choice": 2, "cell": {"a": 4.388, "c": 10.976}, "sites": [["La", "2c", 0.25, 0.25, 0.2612], ["Ag", "2a", 0.75, 0.25, 0], ["Sb", "2b", 0.75, 0.25, 0.5], ["Sb", "2c", 0.25, 0.25, 0.832]], "relaxed_in": "r²SCAN+rVV10", "starting_structure": "a calculated one from the Materials Project"}, "values": {"lines_allowed_by_symmetry": 8, "strongest_line_cm-1": null, "strongest_line_percent_of_area": null, "strongest_line_efficiency_1e-9_per_cm_per_sr": null, "total_efficiency_1e-9_per_cm_per_sr": null, "lines": [{"frequency_cm-1": 38, "symmetry": "Eg", "kinetic_energy_and_motion": "Sb 79%, La 16%"}, {"frequency_cm-1": 60, "symmetry": "Eg", "kinetic_energy_and_motion": "Sb 57%, Ag 23%, La 20%"}, {"frequency_cm-1": 95, "symmetry": "B1g", "kinetic_energy_and_motion": "Ag 98%; stretches Ag–Sb"}, {"frequency_cm-1": 98, "symmetry": "Eg", "kinetic_energy_and_motion": "Ag 61%, La 38%"}, {"frequency_cm-1": 104, "symmetry": "B1g", "kinetic_energy_and_motion": "Sb 98%"}, {"frequency_cm-1": 109, "symmetry": "A1g", "kinetic_energy_and_motion": "La 65%, Sb 35%"}, {"frequency_cm-1": 124, "symmetry": "A1g", "kinetic_energy_and_motion": "Sb 65%, La 35%; stretches Ag–Sb"}, {"frequency_cm-1": 156, "symmetry": "Eg", "kinetic_energy_and_motion": "Sb 62%, La 26%; stretches Ag–Sb"}], "optical_modes_by_where_symmetry_allows_them": {"Raman": "2A1g + 2B1g + 4Eg", "infrared": "3A2u + 3Eu"}}, "ground_state": {"method": "r²SCAN+rVV10", "program": "dft", "energy_above_hull_meV_per_atom": 0, "magnetic_order": "none"}, "notes_on_the_results": {"notes": ["In r²SCAN+rVV10 the crystal has no gap, so any laser would be in resonance.", "A separate calculation of its harmonic spectrum, by frozen waves, found no imaginary mode at its own wavevectors."]}, "run_times": {"this_property": ["r²SCAN+rVV10 finite-difference Γ-point phonons with their ground state (8 atoms, 384 k-points): 3.4 min on 16 vCPUs (Intel Xeon)."]}}